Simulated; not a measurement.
{"series": "Ions by the loss of OMe from SnMeₙ(OMe)2, in the gas", "what_changes": "the number of Me ligands, n", "about": "These values are gathered from the members' own records, and the series may have further members that aren't given here. A pair of members is compared in the methods that have both. The methods disagree on it if two put it in opposite orders, each by more than any stated margin, and it's otherwise too close to tell if one is within that margin. Signs are counted likewise. A percentage is null where the mean size is within the margin. Agreement between methods doesn't show that they're right.", "quantities": [{"quantity": "the threshold at 0 K of dissociative attachment, with the electron on what is lost, in eV", "methods_and_checks": ["A threshold is the least energy that an electron has to bring for the parts at rest, with no barrier or resonance calculated, and a negative one means that the step gives out energy. Single points in PySCF, in a triple-zeta basis with diffuse functions (quadruple zeta for CCSD(T)), on ωB97X-D3(BJ) structures, with a shared spin–orbit shift and, unless the value is vertical, zero-point energy. A member may never have been made. Each ion has the lowest form that any start reached. Other isomers weren't searched for, and may lie lower. Thresholds of attachment aren't checked against measurements."], "members": [{"member": "e⁻ + Sn(OMe)2 → Sn(OMe) + OCH3⁻", "ωB97M-V": 2.01, "PBE0-D3(BJ)": 1.96, "r²SCAN-D4": 1.98, "B2GP-PLYP-D3(BJ)": 2.07, "CCSD(T)": 2.07}, {"member": "e⁻ + SnMe(OMe)2 → SnMe(OMe) + OCH3⁻", "ωB97M-V": 0.3, "PBE0-D3(BJ)": 0.36, "r²SCAN-D4": 0.43, "B2GP-PLYP-D3(BJ)": 0.29, "CCSD(T)": 0.32}, {"member": "e⁻ + SnMe2(OMe)2 → SnMe2(OMe) + OCH3⁻", "ωB97M-V": 1.96, "PBE0-D3(BJ)": 1.86, "r²SCAN-D4": 1.79, "B2GP-PLYP-D3(BJ)": 1.98, "CCSD(T)": 2.06}], "agreement": {"margin": 0.05, "all methods": {"on_each_member's_sign": {"agree": 3, "disagree": 0}, "on_each_pair's_order": {"agree": 2, "disagree": 0, "too_close_to_tell": 1}}, "PBE0-D3(BJ) against ωB97M-V": {"on_each_member's_sign": {"agree": 3, "disagree": 0}, "on_each_pair's_order": {"agree": 2, "disagree": 0, "too_close_to_tell": 1}, "mean_difference": -0.03, "mean_absolute_difference_as_percent_of_the_mean_size": 4.9, "mean_absolute_difference_in_changes_between_members_as_percent_of_their_mean_size": 9.4}, "r²SCAN-D4 against ωB97M-V": {"on_each_member's_sign": {"agree": 3, "disagree": 0}, "on_each_pair's_order": {"agree": 2, "disagree": 0, "too_close_to_tell": 1}, "mean_difference": -0.0233, "mean_absolute_difference_as_percent_of_the_mean_size": 7.7, "mean_absolute_difference_in_changes_between_members_as_percent_of_their_mean_size": 17.5}, "B2GP-PLYP-D3(BJ) against ωB97M-V": {"on_each_member's_sign": {"agree": 3, "disagree": 0}, "on_each_pair's_order": {"agree": 2, "disagree": 0, "too_close_to_tell": 1}, "mean_difference": 0.0233, "mean_absolute_difference_as_percent_of_the_mean_size": 2.1, "mean_absolute_difference_in_changes_between_members_as_percent_of_their_mean_size": 4.1}, "CCSD(T) against ωB97M-V": {"on_each_member's_sign": {"agree": 3, "disagree": 0}, "on_each_pair's_order": {"agree": 2, "disagree": 0, "too_close_to_tell": 1}, "mean_difference": 0.06, "mean_absolute_difference_as_percent_of_the_mean_size": 4.2, "mean_absolute_difference_in_changes_between_members_as_percent_of_their_mean_size": 4.7}}}, {"quantity": "the threshold at 0 K of dissociative ionisation, in eV", "methods_and_checks": ["A threshold is the least energy that an electron has to bring for the parts at rest, with no barrier or resonance calculated, and a negative one means that the step gives out energy. Single points in PySCF, in a triple-zeta basis with diffuse functions (quadruple zeta for CCSD(T)), on ωB97X-D3(BJ) structures, with a shared spin–orbit shift and, unless the value is vertical, zero-point energy. A member may never have been made. Each ion has the lowest form that any start reached. Other isomers weren't searched for, and may lie lower. The check that follows covers only the members that are marked as within it. On 16 measured thresholds of dissociative ionisation (of halomethanes, three hydrides and three carbonyls), ωB97M-V is off by a mean of 0.25 eV (2.1%), which passes the limit of 3% that was set beforehand, as do its trends."], "members": [{"member": "e⁻ + Sn(OMe)2 → Sn(OMe)⁺ + OCH3 + 2 e⁻", "ωB97M-V": 9.88, "PBE0-D3(BJ)": 9.79, "r²SCAN-D4": 9.84, "B2GP-PLYP-D3(BJ)": 9.91, "CCSD(T)": 10.03}, {"member": "e⁻ + SnMe(OMe)2 → SnMe(OMe)⁺ + OCH3 + 2 e⁻", "ωB97M-V": 9.85, "PBE0-D3(BJ)": 9.69, "r²SCAN-D4": 9.71, "B2GP-PLYP-D3(BJ)": 9.82, "CCSD(T)": 10.0}, {"member": "e⁻ + SnMe2(OMe)2 → SnMe2(OMe)⁺ + OCH3 + 2 e⁻", "ωB97M-V": 9.95, "PBE0-D3(BJ)": 9.75, "r²SCAN-D4": 9.77, "B2GP-PLYP-D3(BJ)": 9.95, "CCSD(T)": 10.12}], "agreement": {"margin": 0.05, "all methods": {"on_each_member's_sign": {"agree": 3, "disagree": 0}, "on_each_pair's_order": {"agree": 1, "disagree": 1, "too_close_to_tell": 1}}, "PBE0-D3(BJ) against ωB97M-V": {"on_each_member's_sign": {"agree": 3, "disagree": 0}, "on_each_pair's_order": {"agree": 1, "disagree": 0, "too_close_to_tell": 2}, "mean_difference": -0.15, "mean_absolute_difference_as_percent_of_the_mean_size": 1.5, "mean_absolute_difference_in_changes_between_members_as_percent_of_their_mean_size": 110.0}, "r²SCAN-D4 against ωB97M-V": {"on_each_member's_sign": {"agree": 3, "disagree": 0}, "on_each_pair's_order": {"agree": 1, "disagree": 1, "too_close_to_tell": 1}, "mean_difference": -0.12, "mean_absolute_difference_as_percent_of_the_mean_size": 1.2, "mean_absolute_difference_in_changes_between_members_as_percent_of_their_mean_size": 140.0}, "B2GP-PLYP-D3(BJ) against ωB97M-V": {"on_each_member's_sign": {"agree": 3, "disagree": 0}, "on_each_pair's_order": {"agree": 1, "disagree": 0, "too_close_to_tell": 2}, "mean_difference": 0.0, "mean_absolute_difference_as_percent_of_the_mean_size": 0.2, "mean_absolute_difference_in_changes_between_members_as_percent_of_their_mean_size": 60.0}, "CCSD(T) against ωB97M-V": {"on_each_member's_sign": {"agree": 3, "disagree": 0}, "on_each_pair's_order": {"agree": 2, "disagree": 0, "too_close_to_tell": 1}, "mean_difference": 0.157, "mean_absolute_difference_as_percent_of_the_mean_size": 1.6, "mean_absolute_difference_in_changes_between_members_as_percent_of_their_mean_size": 20.0}}}, {"quantity": "the threshold at 0 K of dissociative attachment, with the electron on what remains, in eV", "methods_and_checks": ["A threshold is the least energy that an electron has to bring for the parts at rest, with no barrier or resonance calculated, and a negative one means that the step gives out energy. Single points in PySCF, in a triple-zeta basis with diffuse functions (quadruple zeta for CCSD(T)), on ωB97X-D3(BJ) structures, with a shared spin–orbit shift and, unless the value is vertical, zero-point energy. A member may never have been made. Each ion has the lowest form that any start reached. Other isomers weren't searched for, and may lie lower. Thresholds of attachment aren't checked against measurements."], "members": [{"member": "e⁻ + Sn(OMe)2 → Sn(OMe)⁻ + OCH3", "ωB97M-V": 2.58, "PBE0-D3(BJ)": 2.34, "r²SCAN-D4": 2.3, "B2GP-PLYP-D3(BJ)": 2.7, "CCSD(T)": 2.66}, {"member": "e⁻ + SnMe(OMe)2 → SnMe(OMe)⁻ + OCH3", "ωB97M-V": 1.1, "PBE0-D3(BJ)": 1.02, "r²SCAN-D4": 1.04, "B2GP-PLYP-D3(BJ)": 1.17, "CCSD(T)": 1.18}, {"member": "e⁻ + SnMe2(OMe)2 → SnMe2(OMe)⁻ + OCH3", "ωB97M-V": 1.48, "PBE0-D3(BJ)": 1.4, "r²SCAN-D4": 1.34, "B2GP-PLYP-D3(BJ)": 1.56, "CCSD(T)": 1.61}], "agreement": {"margin": 0.05, "all methods": {"on_each_member's_sign": {"agree": 3, "disagree": 0}, "on_each_pair's_order": {"agree": 3, "disagree": 0}}, "PBE0-D3(BJ) against ωB97M-V": {"on_each_member's_sign": {"agree": 3, "disagree": 0}, "on_each_pair's_order": {"agree": 3, "disagree": 0}, "mean_difference": -0.133, "mean_absolute_difference_as_percent_of_the_mean_size": 7.8, "mean_absolute_difference_in_changes_between_members_as_percent_of_their_mean_size": 10.8}, "r²SCAN-D4 against ωB97M-V": {"on_each_member's_sign": {"agree": 3, "disagree": 0}, "on_each_pair's_order": {"agree": 3, "disagree": 0}, "mean_difference": -0.16, "mean_absolute_difference_as_percent_of_the_mean_size": 9.3, "mean_absolute_difference_in_changes_between_members_as_percent_of_their_mean_size": 14.9}, "B2GP-PLYP-D3(BJ) against ωB97M-V": {"on_each_member's_sign": {"agree": 3, "disagree": 0}, "on_each_pair's_order": {"agree": 3, "disagree": 0}, "mean_difference": 0.09, "mean_absolute_difference_as_percent_of_the_mean_size": 5.2, "mean_absolute_difference_in_changes_between_members_as_percent_of_their_mean_size": 3.4}, "CCSD(T) against ωB97M-V": {"on_each_member's_sign": {"agree": 3, "disagree": 0}, "on_each_pair's_order": {"agree": 3, "disagree": 0}, "mean_difference": 0.0967, "mean_absolute_difference_as_percent_of_the_mean_size": 5.6, "mean_absolute_difference_in_changes_between_members_as_percent_of_their_mean_size": 3.4}}}]}